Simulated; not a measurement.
{"material": "Ga(010) on BP(110) (zinc blende structure)", "family": "metal films on ceramics with which they would react", "design": {"metal": "Ga(010)", "substrate": "BP(110)"}, "interface": "Ga(010) on BP(110) (zinc blende structure)", "metal_structure": "α-gallium", "model": "A clean film on a clean face, at 0 K. It is strained to a common cell with at least six of its atoms to a layer, and never to a smaller one or a multiple of that, even where the two lattices match, so it usually meets the face at many different sites. The work of adhesion is the work to part them, or twice the metal's surface energy if that is less. The contact angle follows from it by the Young–Dupré equation.", "method": "r²SCAN+rVV10 with PAW at 450 eV, in the DFT code. The learned potential PET-MAD searched for the face's reconstruction and the film's placing, and DFT relaxed the lowest that it found, with the ceramic's lower half held and the film's outer layers rigid. There is no dipole correction. Each material's crystal and surface energy, and an insulator's band edges, were calculated once beforehand, and aren't among this design's timed runs.", "check_against_measurements": {"summary": "This method failed its check. On 45 pairs that would react, changes in the work of adhesion were 1.3 J/m² from those of liquid drops, mostly read at second hand, where 0.45 was allowed and predicting none gives 0.94. Under half of the large changes had the right sign. The drops' works were divided by 0.78, for temperature. A real drop lies on the products of its reaction, while this film lies on the unreacted crystal. The angle was not scored, and the height and any barrier are unchecked.", "properties": {}}, "caution": "Some of these results are doubtful; see the notes after them.", "work_of_adhesion_J_per_m2": 2.23, "work_to_part_J_per_m2": 2.23, "work_to_part_before_sides_relax_J_per_m2": 3.32, "work_to_part_by_PET_MAD_J_per_m2": 1.81, "given_back_as_sides_relax_J_per_m2": {"film": 0.17, "ceramic": 0.92}, "contact_angle_degrees": 47, "metal_surface_energy_J_per_m2": 1.32, "ceramic_surface_energy_mean_of_both_faces_J_per_m2": 2.31, "first_layer_above_highest_ceramic_atom_angstrom": 1.86, "first_layer_to_nearest_ceramic_atom": {"Ga–B": {"least_angstrom": 2.15, "mean_angstrom": 2.53, "film_atoms": 6, "film_atoms_near_the_least": 4, "near_means_within_angstrom": 0.35}, "Ga–P": {"least_angstrom": 2.37, "mean_angstrom": 2.68, "film_atoms": 6, "film_atoms_near_the_least": 4, "near_means_within_angstrom": 0.35}}, "in_the_top_angstrom_of_a_cell_of_the_bare_face": "1 P and 1 B", "area_angstrom2": 58.0, "film_principal_strains": [0.0087, -0.0425], "angle_as_laid_between_film_shortest_in_plane_bond_and_face_shortest_repeat_degrees": 35.0, "k_mesh": [6, 2, 1], "electron_barrier_with_HSE06_edges_eV": 1.42, "ceramic_HSE06_gap_on_its_mesh_eV": 1.99, "barrier_range_over_the_middle_atoms_eV": 0.25, "barrier_definition": "The bulk's HSE06 conduction edge, lined up on the electrostatic potential at the slab's middle atoms, less the slab's r²SCAN+rVV10 Fermi level. The range is the span of those atoms' line-ups. That span is between single sites of a thin, relaxed slab, and isn't the mean's error. In 173 test designs the innermost atoms alone moved the mean by at most about 0.25 eV.", "bulk_HSE06_and_r2SCAN_edges_seconds_on_16_CPUs": 7, "crystals": ["Ga is indexed in Cmce, with a = 4.461 Å, b = 7.564 Å, c = 4.491 Å, as DFT relaxed it."], "structure_relaxed_by_PET_MAD": {"cell_angstrom": [[0.0, 4.53, 0.0], [-12.813, 0.0, 0.0], [0.0, 0.0, 30.321]], "elements": ["B", "B", "B", "B", "P", "P", "P", "P", "B", "B", "B", "B", "P", "P", "P", "P", "B", "B", "B", "B", "P", "P", "P", "P", "B", "B", "B", "B", "P", "P", "P", "P", "B", "B", "B", "B", "P", "P", "P", "P", "B", "B", "B", "B", "P", "P", "P", "P", "Ga", "Ga", "Ga", "Ga", "Ga", "Ga", "Ga", "Ga", "Ga", "Ga", "Ga", "Ga", "Ga", "Ga", "Ga", "Ga", "Ga", "Ga", "Ga", "Ga", "Ga", "Ga", "Ga", "Ga", "Ga", "Ga", "Ga", "Ga", "Ga", "Ga", "Ga", "Ga", "Ga", "Ga", "Ga", "Ga"], "positions_angstrom": [[-8.008, 2.015, 5.973], [-4.804, 2.015, 5.973], [-1.601, 2.015, 5.973], [-11.211, 2.015, 5.973], [-9.609, 1.071, 5.5], [-6.406, 1.071, 5.5], [-3.203, 1.071, 5.5], [-12.812, 1.071, 5.5], [-9.61, 4.529, 7.23], [-6.406, 4.529, 7.23], [-3.203, 4.529, 7.23], [0.0, 4.529, 7.23], [-8.008, 3.426, 7.231], [-4.805, 3.426, 7.231], [-1.601, 3.426, 7.231], [-11.211, 3.426, 7.231], [-8.008, 2.265, 8.842], [-4.805, 2.265, 8.842], [-1.602, 2.265, 8.842], [-11.211, 2.265, 8.842], [-9.61, 1.132, 8.842], [-6.406, 1.132, 8.842], [-3.203, 1.132, 8.842], [0.0, 1.132, 8.842], [-9.616, -0.005, 10.437], [-6.407, -0.016, 10.442], [-3.197, -0.005, 10.437], [-0.0, 0.034, 10.484], [-8.004, 3.389, 10.428], [-4.81, 3.39, 10.428], [-1.596, 3.408, 10.468], [-11.219, 3.408, 10.468], [-8.002, 2.218, 11.984], [-4.812, 2.217, 11.982], [-1.624, 2.3, 12.108], [-11.191, 2.3, 12.108], [-9.601, 1.139, 12.029], [-6.407, 1.07, 12.088], [-3.214, 1.138, 12.029], [-0.001, 1.19, 12.125], [-9.505, 4.572, 13.61], [-6.407, 4.322, 13.646], [-3.314, 4.57, 13.61], [-12.815, 4.602, 13.718], [-8.032, 3.298, 13.579], [-4.784, 3.294, 13.578], [-1.655, 3.536, 13.713], [-11.161, 3.536, 13.711], [-0.0, 5.552, 15.657], [-4.158, 5.976, 15.12], [-8.664, 5.978, 15.122], [-2.012, 7.239, 15.896], [-6.419, 9.244, 15.773], [-10.806, 7.24, 15.895], [0.004, 3.514, 17.275], [-4.216, 3.63, 17.107], [-8.587, 3.607, 17.107], [-2.128, 5.075, 17.285], [-6.386, 6.76, 17.176], [-10.672, 5.073, 17.282], [-2.128, 5.961, 19.614], [-6.399, 5.961, 19.614], [-10.67, 5.961, 19.614], [0.007, 7.456, 19.614], [-4.264, 7.456, 19.614], [-8.534, 7.456, 19.614], [-2.128, 3.696, 21.039], [-6.399, 3.696, 21.039], [-10.67, 3.696, 21.039], [0.007, 5.191, 21.039], [-4.264, 5.191, 21.039], [-8.534, 5.191, 21.039], [0.007, 5.961, 23.396], [-4.264, 5.961, 23.396], [-8.534, 5.961, 23.396], [-2.128, 7.456, 23.396], [-6.399, 7.456, 23.396], [-10.67, 7.456, 23.396], [0.007, 3.696, 24.821], [-4.264, 3.696, 24.821], [-8.534, 3.696, 24.821], [-2.128, 5.191, 24.821], [-6.399, 5.191, 24.821], [-10.67, 5.191, 24.821]]}, "structure_relaxed_by_DFT": {"cell_angstrom": [[0.0, 4.53, 0.0], [-12.813, 0.0, 0.0], [0.0, 0.0, 30.321]], "elements": ["B", "B", "B", "B", "P", "P", "P", "P", "B", "B", "B", "B", "P", "P", "P", "P", "B", "B", "B", "B", "P", "P", "P", "P", "B", "B", "B", "B", "P", "P", "P", "P", "B", "B", "B", "B", "P", "P", "P", "P", "B", "B", "B", "B", "P", "P", "P", "P", "Ga", "Ga", "Ga", "Ga", "Ga", "Ga", "Ga", "Ga", "Ga", "Ga", "Ga", "Ga", "Ga", "Ga", "Ga", "Ga", "Ga", "Ga", "Ga", "Ga", "Ga", "Ga", "Ga", "Ga", "Ga", "Ga", "Ga", "Ga", "Ga", "Ga", "Ga", "Ga", "Ga", "Ga", "Ga", "Ga"], "positions_angstrom": [[-8.008, 2.015, 5.973], [-4.804, 2.015, 5.973], [-1.601, 2.015, 5.973], [-11.211, 2.015, 5.973], [-9.609, 1.071, 5.5], [-6.406, 1.071, 5.5], [-3.203, 1.071, 5.5], [-12.812, 1.071, 5.5], [-9.61, 4.529, 7.23], [-6.406, 4.529, 7.23], [-3.203, 4.529, 7.23], [0.0, 4.529, 7.23], [-8.008, 3.426, 7.231], [-4.805, 3.426, 7.231], [-1.601, 3.426, 7.231], [-11.211, 3.426, 7.231], [-8.008, 2.265, 8.842], [-4.805, 2.265, 8.842], [-1.602, 2.265, 8.842], [-11.211, 2.265, 8.842], [-9.61, 1.132, 8.842], [-6.406, 1.132, 8.842], [-3.203, 1.132, 8.842], [0.0, 1.132, 8.842], [-9.614, -0.005, 10.434], [-6.406, -0.015, 10.442], [-3.198, -0.006, 10.434], [0.0, 0.032, 10.48], [-8.002, 3.392, 10.427], [-4.811, 3.392, 10.427], [-1.596, 3.411, 10.465], [-11.217, 3.411, 10.465], [-7.995, 2.218, 11.979], [-4.817, 2.218, 11.979], [-1.622, 2.296, 12.096], [-11.189, 2.296, 12.097], [-9.597, 1.139, 12.021], [-6.406, 1.066, 12.081], [-3.215, 1.139, 12.02], [0.0, 1.188, 12.116], [-9.511, 4.56, 13.594], [-6.405, 4.331, 13.661], [-3.3, 4.56, 13.593], [-12.812, 4.59, 13.701], [-8.034, 3.297, 13.581], [-4.777, 3.297, 13.58], [-1.649, 3.526, 13.693], [-11.162, 3.526, 13.694], [-0.0, 5.574, 15.617], [-4.1, 5.969, 15.095], [-8.711, 5.97, 15.096], [-2.009, 7.222, 15.883], [-6.401, 9.336, 15.763], [-10.804, 7.224, 15.885], [-0.001, 3.512, 17.274], [-4.234, 3.647, 17.105], [-8.582, 3.653, 17.106], [-2.139, 5.068, 17.291], [-6.416, 6.84, 17.211], [-10.676, 5.07, 17.292], [-2.13, 5.971, 19.622], [-6.4, 5.971, 19.622], [-10.671, 5.971, 19.622], [0.006, 7.466, 19.622], [-4.265, 7.466, 19.622], [-8.536, 7.466, 19.622], [-2.13, 3.706, 21.047], [-6.4, 3.706, 21.047], [-10.671, 3.706, 21.047], [0.006, 5.201, 21.047], [-4.265, 5.201, 21.047], [-8.536, 5.201, 21.047], [0.006, 5.971, 23.404], [-4.265, 5.971, 23.404], [-8.536, 5.971, 23.404], [-2.13, 7.466, 23.404], [-6.4, 7.466, 23.404], [-10.671, 7.466, 23.404], [0.006, 3.706, 24.829], [-4.265, 3.706, 24.829], [-8.536, 3.706, 24.829], [-2.13, 5.201, 24.829], [-6.4, 5.201, 24.829], [-10.671, 5.201, 24.829]]}, "notes_on_the_results": {"warnings": ["The first layer's atoms have moved sideways against one another by 0.8 Å in rms, so that layer has turned or rearranged under the rest of the film, and the results are for that structure. In PET-MAD this placing takes 1.81 J/m² to part, against a median of 1.74 for all 16.", "Ga(010) is a costly face of α-Ga (1.32 J/m², against 0.75 for (100) by the same method), so it overstates how strongly gallium can hold.", "By PET-MAD's energies of known phases, these two would react, by 0.09 eV an atom. This is their contact before any new phase has grown."]}, "run_times": ["search of a film's placings with PET-MAD (84 atoms): 73 s on 16 vCPUs (Intel Xeon).", "r²SCAN+rVV10 relaxation of a slab, 5 runs (36 to 84 atoms): 59 to 538 s each on 16 vCPUs (AMD EPYC, Intel Xeon).", "r²SCAN+rVV10 levels of a slab (84 atoms): 48 s on 16 vCPUs (Intel Xeon)."]}